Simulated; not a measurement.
{"capacitor": "A film of polar (Pca2₁) HfO₂ (111), 6 cation planes thick, at the polar bulk's lattice, between Ru(0001) electrodes, with 1/2 O removed and 1/2 F added for each outermost cation at the top face", "model": "It's a periodic stack at 0 K, which starts as one domain with abrupt, coherent interfaces, though the search may move their outermost anions. One slab of the electrode joins the film's top to the next image's bottom, which shorts the capacitor. The cell's area is 44.9 Å², each plane has 4 of the film's cations, and the electrodes are strained onto it. Unless a change is named, the film starts stoichiometric, with each face ending in a whole plane of O, one for each outermost cation. Its polar axis is at about 55° to its normal. Polarisation is counted from the cubic fluorite's, with every O kept between its two planes of cations.", "method": "Plane-wave PAW DFT in VASP 6.6.1 at 520 eV, with 4 irreducible k-points, Gaussian smearing of 0.15 eV and no spin. For each face the learned potential PET-MAD proposed structures, from a basin-hopping search of the registry and the outermost atoms' places, at one orientation of the electrode. Where it found several low ones, they were ranked by three DFT steps each, in a film of 4 cation planes whose middle was held as in the bulk. The whole stack's atoms and its third cell vector were then relaxed in r²SCAN+rVV10, with PET-MAD proposing the steps. Every other method is a single point on that structure. A barrier is the distance from the Fermi level to the film's band edge, extrapolated to its outermost cations along the straight line of the electrostatic potential at its middle's atoms, whose slope is the field. In a polar (001) fluorite that line is fitted with a tail from each face, which falls to 31% a plane, so its field is the one that the middle would have without the faces' distortions. r²SCAN+rVV10's edges are those of a crystal that repeats the film's middle, on a Γ-centred mesh and without spin–orbit coupling. Each other method's edges are those, moved by its difference from r²SCAN+rVV10 in the bulk. r²SCAN+rVV10, PBEsol, LDA and RPBE, whose gaps are too small, are each self-consistent in the whole stack, as is TASK, whose gap is wider. The values with HSE06's edges keep r²SCAN+rVV10's potential and Fermi level in the stack. The polarisation is the Berry phase of the crystal that repeats the middle, and the displacement field adds the electrons' response to the film's field, by PBEsol's optical permittivity. A layer's offset is null where it lacks a fifth or more of the bulk's anions. A contact is a pair within 1.2 times the sum of its covalent radii, and isn't a bond where anions lie between two metals.", "known_errors": "These ideal interfaces miss our marks against measured ones, which are rough, oxidised and full of defects. Our 52 barriers with HSE06's edges are a mean of 0.6 eV (28%) off, counting three that we couldn't calculate as wholly wrong, and their changes between electrodes 0.47 eV (94%), with 71% of signs right. In GaN the Fermi level always came out too near the valence band, by up to 1.2 eV. In our own tests, HSE06 in the whole stack differed from its edges alone by a mean of 0.15 eV, and by up to 0.7 (25%). An electrode twice as thick moved two stacks' barriers by up to 0.07 eV (3%), and Quantum ESPRESSO matched VASP's PBEsol barriers to a mean of 0.01 eV (under 1%). The barriers' changes on switching also miss our mark. Eight are a mean of 0.7 eV (130%) from measured ones, which is worse than guessing no change. SrRuO₃'s screening length on BaTiO₃ is 2.1 and 3.4 times two measured ones. An electrode twice as thick moved two stacks' changes by 0.05 eV (14 and 10%). The four built-in voltages that we checked against measurements were a mean of 1.3 V (about 190%) off, and two had the wrong sign. These energies have no measured values to be checked against. Faces of nearly the same energy can have very different barriers, and the search can miss a lower one. Between HfO₂, Hf₀.₅Zr₀.₅O₂ and ZrO₂ on one electrode, beyond the usual shift between those films, 30% of the barriers differed by over 0.25 eV (14% of their mean), and the worst by 2.5 eV, which can reverse the change on switching. So such a difference may come from the face that was found, and not from the film or electrode.", "numerical_checks": {"polarised_upwards": "The relaxation took 4 DFT points, and left a largest force of 0.027 eV/Å. A single point with spin ended with no moment over 0.05 µB. A finer k-mesh moves PBEsol's barriers by up to 0.005 eV (0.1% of its gap), and the voltage across the film from 0.109 to 0.102 V (by 6%).", "polarised_downwards": "The relaxation took 5 DFT points, and left a largest force of 0.015 eV/Å. A single point with spin ended with no moment over 0.05 µB. A finer k-mesh moves PBEsol's barriers by up to 0.010 eV (0.2% of its gap), and the voltage across the film from -0.444 to -0.447 V (by 1%)."}, "the_film's_bulk": {"lattice": "stress-free", "atoms_in_its_cell": 12, "that_cell's_r²SCAN+rVV10_edges_A": [5.221, 5.012, 5.035], "angles_deg": [90.0, 90.0, 90.0], "gaps_eV": {"r²SCAN+rVV10": 4.95, "PBEsol": 4.36, "LDA": 4.28, "RPBE": 4.54, "TASK": 5.82, "HSE06": 6.12}, "the_polar_phase's_r²SCAN+rVV10_polarisation_across_the_film_uC_per_cm2": 32.0, "its_PBEsol_optical_permittivity": 5.09}, "the_electrodes": {"crystal": "hcp Ru", "face": "Ru(0001)", "r²SCAN+rVV10_bulk_a_b_c_A": [2.699, 2.699, 4.255], "principal_strains_to_fit_the_film_percent": [2.1, -0.5], "atomic_planes": 6, "atoms_in_its_first_plane": {"Ru": 7}}, "on_switching": {"about": "Each polarity has its own lowest interfaces, so these include any change in their bonding or registry, which a real electrode may not follow. The effective screening length is ε₀ times the barrier's change over the displacement field's, and is negative where that bonding outweighs the imperfect screening.", "the_bottom_electrode": {"electron_barrier_with_the_polarisation_pointing_away_less_towards_it_eV": {"r²SCAN+rVV10": -0.27, "PBEsol": -0.25, "LDA": -0.24, "RPBE": -0.25, "TASK": -0.29, "the_methods_agree_in_sign": "yes", "PBEsol_on_a_finer_k-mesh": -0.24}, "r²SCAN+rVV10_effective_screening_length_A": -0.034}, "the_top_electrode": {"electron_barrier_with_the_polarisation_pointing_away_less_towards_it_eV": {"r²SCAN+rVV10": -0.34, "PBEsol": -0.31, "LDA": -0.31, "RPBE": -0.32, "TASK": -0.38, "the_methods_agree_in_sign": "yes", "PBEsol_on_a_finer_k-mesh": -0.31}, "r²SCAN+rVV10_effective_screening_length_A": -0.042}, "built-in_voltage_as_the_top's_electron_barrier_less_the_bottom's_interpolated_to_no_displacement_field_V": {"r²SCAN+rVV10": -0.16, "PBEsol": -0.15, "LDA": -0.15, "RPBE": -0.15, "TASK": -0.17, "the_methods_agree_in_sign": "yes"}, "mean_of_the_two_electron_barriers_upwards_less_downwards_eV": {"r²SCAN+rVV10": 0.03, "PBEsol": 0.03, "LDA": 0.04, "RPBE": 0.04, "TASK": 0.04, "the_methods_agree_in_sign": "too close to tell"}, "energy_polarised_upwards_less_downwards_J_per_m2": {"r²SCAN+rVV10": -0.06, "PBEsol": -0.09, "LDA": -0.1, "RPBE": -0.02, "the_methods_agree_in_sign": "too close to tell", "PBEsol_on_a_finer_k-mesh": -0.08}, "r²SCAN+rVV10_voltage_on_the_top_electrode_that_would_make_both_equally_stable_to_first_order_V": 0.08}, "what_the_change_does": {"about": "These are against the same capacitor with no change. The changed face was searched afresh, so they include any change in its reconstruction or registry, which can outweigh a small change's own effect. The O goes to O₂ and the F comes from F₂ at 0 K, with no zero-point energy or correction of the molecule's binding.", "without_the_change": "It stays polar, with 108% of the bulk's polarisation across its middle.", "polarised_upwards": {"outcome": "It stays polar, with 105% of the bulk's polarisation across its middle.", "shift_of_the_top's_electron_barrier_eV": {"r²SCAN+rVV10": -0.11, "PBEsol": -0.1, "LDA": -0.11, "RPBE": -0.11, "TASK": -0.11, "the_methods_agree_in_sign": "yes"}, "energy_of_the_change_eV_for_each_atom_replaced": {"r²SCAN+rVV10": -0.18, "PBEsol": -0.04, "LDA": -0.04, "RPBE": -0.03, "the_methods_agree_in_sign": "too close to tell", "PBEsol_on_a_finer_k-mesh": -0.05}}, "polarised_downwards": {"outcome": "It stays polar, with 113% of the bulk's polarisation across its middle.", "shift_of_the_top's_electron_barrier_eV": {"the_methods_agree_in_sign": "yes"}, "energy_of_the_change_eV_for_each_atom_replaced": {"r²SCAN+rVV10": -0.1, "PBEsol": 0.08, "LDA": 0.11, "RPBE": 0.01, "the_methods_agree_in_sign": "no", "PBEsol_on_a_finer_k-mesh": 0.07}}}, "polarised_upwards": {"outcome": "It stays polar, with 105% of the bulk's polarisation across its middle.", "between_the_outermost_cation_planes_A": 14.72, "barriers_at_the_bottom_and_top_eV": {"HSE06's edges on r²SCAN+rVV10's line-up": {"for_electrons": [2.5, 2.63], "for_holes": [3.59, 3.46]}, "r²SCAN+rVV10": {"for_electrons": [2.08, 2.21], "for_holes": [2.84, 2.71]}, "PBEsol": {"for_electrons": [1.8, 1.91], "for_holes": [2.54, 2.43]}, "LDA": {"for_electrons": [1.72, 1.82], "for_holes": [2.54, 2.43]}, "RPBE": {"for_electrons": [1.92, 2.04], "for_holes": [2.6, 2.48]}, "TASK": {"for_electrons": [2.57, 2.72], "for_holes": [3.22, 3.07]}, "PBEsol_on_a_finer_k-mesh": {"for_electrons": [1.8, 1.9], "for_holes": [2.54, 2.44]}}, "upward_field_in_the_film_MV_per_cm": {"r²SCAN+rVV10": 0.9, "PBEsol": 0.7, "LDA": 0.7, "RPBE": 0.8, "TASK": 1.0}, "r²SCAN+rVV10_in_the_middle": {"upward_polarisation_of_its_structure_at_no_field_uC_per_cm2": 33.4, "upward_displacement_field_uC_per_cm2": 33.8, "strain_across_the_film_percent": 0.0}, "r²SCAN+rVV10_cation_planes_from_the_bottom": {"height_A": [0.0, 2.95, 5.89, 8.82, 11.76, 14.72], "cations'_offset_above_their_layer's_anions_A": [0.15, 0.18, 0.17, 0.17, 0.17, null], "that_offset_in_the_bulk_A": [0.17, 0.17, 0.17, 0.17, 0.17, 0.17], "states_at_the_Fermi_level_per_eV_and_cation": [0.12, 0.0059, 0.0003, 0.00034, 0.008, 0.2], "cations'_mean_Bader_charge_e": [2.57, 2.66, 2.66, 2.66, 2.66, 2.45]}, "r²SCAN+rVV10_interfaces": {"bottom": {"outermost_cations_to_the_electrode's_first_plane_A": 2.9, "that_plane's_buckling_A": 0.14, "outermost_non-metals'_heights_beyond_those_cations_A": {"O": [0.72, 0.77, 0.85, 0.98]}, "contacts_from_the_film_to_the_electrode": [{"pair": "O–Ru", "per_nm2": 11.1, "shortest_and_mean_A": [1.98, 2.21]}, {"pair": "Hf–Ru", "per_nm2": 33.4, "shortest_and_mean_A": [2.97, 3.44]}], "Bader_charge_of_the_electrode's_nearer_half_e_per_nm2": 1.27, "outermost_non-metals'_mean_Bader_charges_e": {"O": -1.24}, "search": "Of 192 structures relaxed on PET-MAD, no other was distinct and low enough to try in DFT."}, "top": {"outermost_cations_to_the_electrode's_first_plane_A": 2.69, "that_plane's_buckling_A": 0.12, "outermost_non-metals'_heights_beyond_those_cations_A": {"F": [-0.66, 0.21], "O": [0.56, 0.72]}, "contacts_from_the_film_to_the_electrode": [{"pair": "O–Ru", "per_nm2": 4.5, "shortest_and_mean_A": [2.03, 2.08]}, {"pair": "Hf–Ru", "per_nm2": 31.2, "shortest_and_mean_A": [2.83, 3.25]}], "Bader_charge_of_the_electrode's_nearer_half_e_per_nm2": -2.42, "outermost_non-metals'_mean_Bader_charges_e": {"F": -0.81, "O": -1.25}, "search": "PET-MAD relaxed 192 structures, and DFT tried 4. In J/m² over the chosen one they had 0.04, 0.00, 0.12, 0.05 in r²SCAN+rVV10, roughly, and -0.01, 0.00, 0.05, 0.09 on PET-MAD."}}, "r²SCAN+rVV10_structure": {"formula": "O46Hf24F2Ru42", "cell_A": [[-3.471, 6.199, 0.0], [-7.237, 0.0, 0.0], [-0.663, 0.905, 30.769]], "only_these_atoms_are_printed": "those from 0.7 Å inside the outermost cations' planes to 3.7 Å outside", "atoms_x_y_z_A": "Ru -5.80 2.94 -2.96; Ru -7.83 4.68 -2.95; Ru -3.80 1.14 -2.93; Ru -6.31 0.37 -2.91; Ru -1.19 1.99 -2.89; Ru -3.27 3.81 -2.84; Ru -5.31 5.57 -2.82; O -7.81 4.46 -0.98; O -1.07 1.61 -0.85; O -5.60 1.08 -0.77; O -3.29 4.16 -0.72; O -5.46 5.30 -0.38; Hf -3.52 6.16 -0.11; Hf -5.16 3.17 -0.07; Hf -7.32 6.18 -0.01; Hf -8.90 3.21 0.19; O -3.50 1.98 0.52; F -8.57 3.67 14.06; O -4.95 5.50 14.12; Hf -3.27 4.23 14.63; Hf -6.65 4.37 14.66; Hf -4.80 1.44 14.78; Hf -1.06 1.27 14.80; F -6.41 0.03 14.93; O -2.85 2.04 15.27; O -4.98 3.45 15.44; Ru -7.03 5.34 17.34; Ru -7.56 2.67 17.37; Ru -2.89 1.79 17.39; Ru -9.53 4.46 17.42; Ru -0.88 0.04 17.43; Ru -5.52 0.90 17.45; Ru -4.96 3.58 17.46"}}, "polarised_downwards": {"outcome": "It stays polar, with 113% of the bulk's polarisation across its middle.", "between_the_outermost_cation_planes_A": 14.67, "barriers_at_the_bottom_and_top_eV": {"HSE06's edges on r²SCAN+rVV10's line-up": {"for_electrons": [2.77, 2.29], "for_holes": [3.35, 3.83]}, "r²SCAN+rVV10": {"for_electrons": [2.35, 1.87], "for_holes": [2.61, 3.09]}, "PBEsol": {"for_electrons": [2.04, 1.6], "for_holes": [2.33, 2.77]}, "LDA": {"for_electrons": [1.95, 1.51], "for_holes": [2.34, 2.78]}, "RPBE": {"for_electrons": [2.17, 1.72], "for_holes": [2.38, 2.83]}, "TASK": {"for_electrons": [2.86, 2.35], "for_holes": [2.96, 3.48]}, "PBEsol_on_a_finer_k-mesh": {"for_electrons": [2.03, 1.59], "for_holes": [2.34, 2.79]}}, "upward_field_in_the_film_MV_per_cm": {"r²SCAN+rVV10": -3.3, "PBEsol": -3.0, "LDA": -3.0, "RPBE": -3.1, "TASK": -3.5}, "r²SCAN+rVV10_in_the_middle": {"upward_polarisation_of_its_structure_at_no_field_uC_per_cm2": -36.2, "upward_displacement_field_uC_per_cm2": -37.6, "strain_across_the_film_percent": 0.0}, "r²SCAN+rVV10_cation_planes_from_the_bottom": {"height_A": [0.0, 2.92, 5.85, 8.79, 11.73, 14.67], "cations'_offset_above_their_layer's_anions_A": [-0.24, -0.18, -0.19, -0.19, -0.18, null], "that_offset_in_the_bulk_A": [-0.17, -0.17, -0.17, -0.17, -0.17, -0.17], "states_at_the_Fermi_level_per_eV_and_cation": [0.14, 0.0065, 0.00036, 0.0003, 0.0053, 0.11], "nearest_phase_of_each_layer": ["polar downwards, but distorted", "polar downwards", "polar downwards", "polar downwards", "polar downwards", null], "cations'_mean_Bader_charge_e": [2.51, 2.66, 2.66, 2.66, 2.65, 2.55]}, "r²SCAN+rVV10_interfaces": {"bottom": {"outermost_cations_to_the_electrode's_first_plane_A": 2.78, "that_plane's_buckling_A": 0.15, "outermost_non-metals'_heights_beyond_those_cations_A": {"O": [-0.3, 0.62, 0.72, 0.78]}, "contacts_from_the_film_to_the_electrode": [{"pair": "O–Ru", "per_nm2": 6.7, "shortest_and_mean_A": [2.04, 2.1]}, {"pair": "Hf–Ru", "per_nm2": 31.2, "shortest_and_mean_A": [2.95, 3.34]}], "Bader_charge_of_the_electrode's_nearer_half_e_per_nm2": -0.86, "outermost_non-metals'_mean_Bader_charges_e": {"O": -1.27}, "search": "PET-MAD relaxed 192 structures, and DFT tried 4. In J/m² over the chosen one they had 0.00, 0.03, 0.13, 0.07 in r²SCAN+rVV10, roughly, and 0.00, 0.01, 0.10, 0.20 on PET-MAD."}, "top": {"outermost_cations_to_the_electrode's_first_plane_A": 2.95, "that_plane's_buckling_A": 0.17, "outermost_non-metals'_heights_beyond_those_cations_A": {"F": [0.17, 0.97], "O": [0.7, 0.82]}, "contacts_from_the_film_to_the_electrode": [{"pair": "F–Ru", "per_nm2": 2.2, "shortest_and_mean_A": [2.1, 2.1]}, {"pair": "O–Ru", "per_nm2": 4.5, "shortest_and_mean_A": [2.11, 2.17]}, {"pair": "Hf–Ru", "per_nm2": 29.0, "shortest_and_mean_A": [2.91, 3.41]}], "Bader_charge_of_the_electrode's_nearer_half_e_per_nm2": -0.44, "outermost_non-metals'_mean_Bader_charges_e": {"F": -0.79, "O": -1.26}, "search": "PET-MAD relaxed 192 structures, and DFT tried 4. In J/m² over the chosen one they had 0.00, 0.03, 0.03, 0.18 in r²SCAN+rVV10, roughly, and 0.00, 0.02, 0.02, 0.18 on PET-MAD."}}, "r²SCAN+rVV10_structure": {"formula": "O46Hf24F2Ru42", "cell_A": [[-3.471, 6.199, 0.0], [-7.237, 0.0, 0.0], [-0.254, 3.372, 30.862]], "only_these_atoms_are_printed": "those from 0.7 Å inside the outermost cations' planes to 3.7 Å outside", "atoms_x_y_z_A": "Ru -8.19 2.16 -2.85; Ru -6.12 0.40 -2.82; Ru -5.53 3.00 -2.80; Ru -2.93 3.90 -2.79; Ru -3.48 1.30 -2.77; Ru -7.64 4.83 -2.75; Ru -4.86 5.79 -2.69; O -5.73 2.81 -0.78; O -7.78 4.55 -0.72; O -4.21 6.08 -0.62; Hf -5.86 4.82 -0.08; Hf -9.67 4.88 -0.05; Hf -7.50 1.92 0.03; Hf -4.01 1.93 0.11; O -2.12 2.68 0.30; O -5.72 0.70 0.56; O -7.24 4.25 14.10; Hf -1.76 3.05 14.41; Hf -5.57 2.96 14.63; Hf -6.91 6.17 14.75; F -5.01 4.95 14.84; Hf -7.13 0.10 14.90; O -5.21 0.93 14.97; O -7.40 2.12 15.38; O -9.59 4.61 15.50; F -3.01 1.92 15.65; Ru -7.39 2.59 17.55; Ru -5.36 0.86 17.59; Ru -9.48 4.43 17.60; Ru -6.81 5.30 17.60; Ru -4.87 3.51 17.65; Ru -4.29 6.13 17.66; Ru -2.81 1.72 17.72"}}, "run_times": ["r²SCAN+rVV10 relaxation of the film's bulk crystal in VASP (12 atoms): 676 s on 32 vCPUs (AMD EPYC).", "r²SCAN+rVV10, PBEsol, LDA, RPBE, TASK band edges of the film's bulk crystal in VASP (12 atoms): 71 s on 32 vCPUs (AMD EPYC).", "HSE06 band edges of the film's bulk crystal in VASP (12 atoms): 1,942 s on 32 vCPUs (AMD EPYC).", "r²SCAN+rVV10 Berry phases and PBEsol optical permittivity of the film's bulk crystal in VASP (12 atoms): 841 s on 32 vCPUs (AMD EPYC).", "r²SCAN+rVV10 relaxation of an electrode's bulk crystal in VASP (2 atoms): 217 s on 16 vCPUs (AMD EPYC).", "r²SCAN+rVV10 relaxation and single points of a molecule in VASP, 2 runs (2 atoms): 257 to 313 s each on 16 vCPUs (AMD EPYC).", "search for an interface's structure with the learned potential PET-MAD, 4 runs (78 atoms): 418 to 545 s each on 32 vCPUs (AMD EPYC).", "first relaxation of a capacitor with the learned potential PET-MAD, 15 runs (90 to 114 atoms): 12 to 27 s each on 8 vCPUs (AMD EPYC, Intel Xeon).", "r²SCAN+rVV10 relaxation of a capacitor in VASP, with steps from PET-MAD, 15 runs (90 to 114 atoms): 966 to 2,430 s each on 32 vCPUs (AMD EPYC, Intel Xeon).", "r²SCAN+rVV10 single point of a capacitor in VASP, with Bader charges by critic2, 3 runs (114 atoms): 981 to 1,059 s each on 32 vCPUs (AMD EPYC, Intel Xeon).", "PBEsol, LDA, RPBE single points of a capacitor in VASP, 3 runs (114 atoms): 890 to 1,182 s each on 32 vCPUs (AMD EPYC, Intel Xeon).", "PBEsol single point of a capacitor in VASP, 3 runs (114 atoms): 829 to 1,226 s each on 32 vCPUs (AMD EPYC, Intel Xeon).", "r²SCAN+rVV10 single point of a capacitor with spin in VASP, 3 runs (114 atoms): 1,912 to 2,853 s each on 32 vCPUs (AMD EPYC, Intel Xeon).", "TASK single point of a capacitor in VASP, 3 runs (114 atoms): 981 to 1,124 s each on 32 vCPUs (AMD EPYC, Intel Xeon).", "r²SCAN+rVV10 band edges and Berry phase of a crystal that repeats the film's middle in VASP, 3 runs (12 atoms): 80 to 87 s each on 32 vCPUs (Intel Xeon)."]}